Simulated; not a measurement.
{"material": "amorphous TiO₂", "nominal_atomic_percent": {"O": 66.67, "Ti": 33.33}, "how_its_cells_were_made": "The learned potential PET-MAD-S 1.6 cooled 6 melts of about 99 atoms (starting temperature 2800 to 3200 K) at 62 to 70 K/ps, with its pressure corrected to DFT's, to 45% of their starting temperature, and then to 300 K in a few ps. VASP, in r²SCAN+rVV10 without spin, then relaxed each glass's atoms and volume at 0 K. Springs kept the hot anions from pairing. So fast a quench leaves more disorder than a real glass has, and the composition may really crystallise or unmix.", "cell": "Number 1 of 6. One cell's values scatter about the glass's.", "atoms_in_the_cell": {"O": 66, "Ti": 33}, "structure": {"method": "A learned potential's quench, last relaxed in r²SCAN+rVV10 by our DFT code.", "cubic_cell_side_angstrom": 10.369, "positions_angstrom": {"O": [[2.97, 1.39, 7.27], [0.98, 3.57, 2.75], [10.33, 7.41, 2.6], [6.95, 2.26, 2.88], [8.98, 1.59, 1.7], [0.33, 2.29, 7.78], [9.03, 3.63, 5.91], [3.01, 7.11, 0.5], [3.55, 9.11, 6.37], [9.82, 3.72, 0.47], [1.56, 3.2, 5.49], [4.41, 8.13, 8.83], [6.37, 3.48, 7.07], [4.07, 4.99, 9.64], [5.06, 2.76, 9.23], [7.28, 7.3, 2.98], [4.55, 6.29, 7.27], [7.8, 6.13, 6.29], [6.64, 0.12, 9.67], [2.76, 9.14, 2.33], [5.8, 5.0, 3.58], [0.73, 6.15, 0.37], [8.28, 1.8, 7.83], [0.4, 5.4, 4.99], [8.04, 5.45, 0.96], [3.62, 3.81, 6.9], [2.13, 4.08, 0.34], [1.38, 9.99, 8.41], [7.69, 2.6, 10.01], [3.81, 4.28, 2.22], [2.14, 6.65, 3.15], [9.3, 9.96, 9.42], [8.73, 4.15, 3.03], [9.86, 8.21, 7.25], [9.14, 4.54, 8.56], [0.11, 0.32, 5.96], [6.33, 7.65, 10.25], [4.99, 10.14, 4.23], [8.49, 9.13, 1.2], [1.84, 7.45, 8.64], [9.89, 1.92, 4.24], [1.37, 0.99, 1.92], [9.14, 7.38, 9.61], [0.26, 1.53, 10.11], [2.72, 1.87, 10.32], [3.59, 9.88, 10.33], [3.35, 5.06, 4.83], [6.83, 8.76, 5.63], [4.37, 1.91, 1.78], [5.32, 9.42, 1.71], [2.59, 0.8, 4.51], [5.81, 0.71, 7.17], [9.85, 10.05, 3.03], [1.44, 8.94, 4.53], [7.81, 1.13, 5.32], [2.02, 6.89, 6.03], [4.7, 2.49, 4.64], [1.69, 5.02, 8.04], [6.13, 3.98, 1.28], [7.3, 8.29, 8.02], [9.35, 7.92, 4.75], [7.38, 9.82, 3.41], [6.59, 5.4, 8.58], [0.77, 9.0, 0.54], [4.38, 7.71, 4.14], [5.03, 6.86, 1.9]], "Ti": [[3.95, 3.38, 0.41], [2.22, 5.7, 9.66], [3.15, 2.31, 5.73], [1.04, 2.78, 1.15], [3.21, 7.65, 7.37], [0.76, 7.14, 4.48], [6.47, 1.6, 8.66], [1.67, 7.73, 1.62], [0.26, 8.57, 8.83], [5.81, 8.59, 3.2], [4.51, 8.3, 0.37], [10.0, 0.05, 0.92], [5.98, 7.11, 8.45], [8.82, 8.38, 2.95], [1.78, 1.29, 8.61], [7.88, 4.53, 7.12], [7.74, 9.02, 9.83], [4.99, 4.35, 8.0], [0.8, 0.37, 4.31], [7.95, 3.31, 1.4], [8.28, 1.05, 3.39], [3.85, 5.82, 3.37], [6.47, 5.79, 2.06], [6.28, 0.11, 5.56], [10.11, 3.85, 4.08], [5.25, 3.13, 3.07], [9.4, 2.68, 9.17], [9.43, 1.8, 6.3], [2.04, 4.93, 6.21], [9.39, 5.69, 10.15], [8.3, 7.85, 6.34], [3.34, 9.23, 4.6], [3.21, 0.45, 1.41]]}}, "density": {"method": "The volume that VASP's r²SCAN+rVV10 gave after the learned potential's quench.", "known_error": "It was 4% from the measured density (root mean square) in 45 oxide glasses and dense films.", "g_per_cm3": 3.93}, "thermal_conductivity": {"method": "Calculated by the harmonic theory of Allen and Feldman, in r²SCAN+rVV10 without spin, by our plane-wave PAW DFT code. That relaxed the cell's atoms again at its volume, to 0.003 eV/Å, and found its force constants by perturbation theory, at 500 eV and Γ. They were interpolated to 4×4×4 wavevectors, with the long-ranged forces of the Born charges. A mode's diffusivity sums its couplings to the others by the heat flux, and we gave that sum's delta function a Gaussian's standard deviation of 1.3 meV, which is four spacings of the lower half of the modes. The modes have Bose–Einstein statistics, and the structure is frozen at every temperature. Anharmonicity, the long free paths of sound waves, any electrons' heat and a film's interfaces are left out.", "known_error": "It usually reads low, and it failed its check on films. For about 55 bulk oxide glasses at room temperature, it gave a median 0.8 of the measured value, and 0.65 to 1.1 for eight in ten. About a quarter of those were measured as diffusivities, which we multiplied by our own heat capacities. For 19 oxide and nitride films the median was 0.8 too, but that range was 0.5 to 1.6, and it predicted the changes between one laboratory's films no better than assuming none. In–Zn and In–Ga–Zn oxides read 0.45 to 0.75, and no oxide of Hf or Zr could be checked. Other temperatures are nearly unchecked, and the cold values can be much lower still, as Si₃N₄'s was at 100 K.", "at_300_k_w_per_m_k": 1.19, "along_x_y_and_z_at_300_k_w_per_m_k": [1.18, 1.19, 1.2], "by_temperature_w_per_m_k": {"100 K": 0.512, "150 K": 0.769, "200 K": 0.958, "250 K": 1.09, "300 K": 1.19, "400 K": 1.31, "500 K": 1.38, "600 K": 1.42}}, "dielectric_response": {"method": "Perturbation theory in r²SCAN+rVV10 by our DFT code, on a shifted 2×2×2 mesh, with the ions' part from the harmonic modes at Γ. One soft mode can dominate that part in a cell.", "known_error": "These weren't themselves checked against measurements. In 356 oxide cells both constants were a median 2% above those of a method in VASP, whose static constant erred by about 25% against measured oxides. That one was 1.6 to 1.8 times too high for five of nine films with much La or Zr, and only 0.4 to 0.6 of the four highest measured constants, those of Nb₂O₅, SrTa₂O₆, LaLuO₃ and a bismuth borate.", "electronic_dielectric_constant": 5.69, "static_dielectric_constant": 29.8, "mean_born_charges_e": {"O": -2.68, "Ti": 5.37}}, "run_times": ["r²SCAN+rVV10 relaxation, perturbation theory with a field and Allen–Feldman sums in our DFT code (99 atoms): 556 s on 16 vCPUs (AMD EPYC)."]}